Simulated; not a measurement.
{"formula": "ZnRuSbO6", "space_group": "P4_2nm", "property": "relaxed structure and formation energy", "method": {"name": "r²SCAN", "program": "dft", "known_error": "On oxides and halides in our tests, it missed measured formation enthalpies by 0.07 eV per atom and volumes by 1% on average. Its competing phases and elements may have used one too. Put on one zero, their energies agreed within 0.13 meV per atom in nine of ten, but about one magnetic run in fifty ended in another state."}, "notes": ["A learned potential took the relaxation's first steps, and DFT finished it. No distortion of lower symmetry was looked for, except any that an order of spins or orbitals brings, so the crystal may be unstable against one.", "The values with spin–orbit coupling rest on a further run, with no atom moved and the spins started along c. All the others leave it out.", "The hull is built from a list of measured and predicted phases of these elements, in the same method. Most of those were relaxed by a learned potential and then loosely by DFT, which in a few left the potential's cell as it was.", "In our tests the cohesive energies of 22 transition metals missed by 0.4 eV per atom on average, and a compound carries its elements' errors in proportion.", "A label such as O1 counts that element's sites, in the structure's order.", "Our list of phases has no other structure of this formula, so none was compared.", "Its gap is called direct or indirect in the zone of the magnetic cell, which is twice as large as the crystal's primitive cell and folds its bands.", "The magnetic orders were compared without spin–orbit coupling, which is strong on Ru, and can change which is lowest.", "r²SCAN can choose the wrong magnetic order, or give one to a crystal that really has none."], "caution": "Some of these results are doubtful; see the notes after them.", "values": {"formation_energy_eV_per_atom": -1.361, "energy_above_hull_meV_per_atom": 37, "cohesive_energy_eV_per_atom": 4.4, "band_gap_eV": 0.57, "gap_is_direct": false, "least_direct_gap_eV": 0.62, "density_g_per_cm3": 6.42, "volume_Å3_per_atom": 11.04, "magnetic_order": "antiferromagnetic", "kind_of_order_is_decided_in_this_method": true, "net_moment_μB_per_formula_unit": 0.0, "formation_energy_with_spin_orbit_eV_per_atom": -1.357, "band_gap_with_spin_orbit_eV": 0.56, "dimensions_of_bonding": 3, "is_polar": true, "nearest_neighbours_Å": {"Ru–O": 1.94, "Sb–O": 1.98, "Zn–O": 2.05}, "neighbours": {"Zn": "6 O (2 at 2.05, 2 at 2.06 and 2 at 2.07 Å) [ZnO₆ octahedron, angles 77 to 101°]", "Ru": "6 O (2 at 1.94 and 4 at 1.96 Å) [RuO₆ octahedron, angles 78 to 99°]", "Sb": "6 O (2 at 1.98, 2 at 1.99 and 2 at 2.00 Å) [SbO₆ octahedron, angles 76 to 100°]", "O1": "1 Ru at 1.96 Å, 1 Sb at 2.00 Å and 1 Zn at 2.05 Å", "O2": "1 Ru at 1.94 Å, 1 Sb at 1.99 Å and 1 Zn at 2.07 Å", "O3": "1 Ru at 1.96 Å, 1 Sb at 1.98 Å and 1 Zn at 2.06 Å"}, "shortest_distances_of_other_pairs_Å": {"Zn–Sb": 3.04, "Zn–Ru": 3.06, "Ru–Sb": 3.1}, "lowest_mixture_of_other_formulas": [{"formula": "ZnRu2O6", "space_group": "P4_2/mnm", "share_of_atoms": 0.5, "formation_energy_eV_per_atom": -1.194, "structure_is_by_analogy": true}, {"formula": "ZnSb2O6", "space_group": "P4_2/mnm", "share_of_atoms": 0.5, "formation_energy_eV_per_atom": -1.604, "structure_is_from": "the Materials Project"}], "energy_above_that_mixture_meV_per_atom": 37}, "structure": {"cell": {"a": 4.646, "c": 9.203}, "sites": [["Zn", "2a", 0, 0, 0], ["Ru", "2a", 0, 0, 0.3325], ["Sb", "2a", 0, 0, 0.6696], ["O", "4c", 0.1876, 0.1876, 0.4984], ["O", "4c", 0.1974, 0.1974, 0.176], ["O", "4c", 0.202, 0.202, 0.829]], "relaxed_in": "r²SCAN", "before_relaxation": {"source": "a calculated one from the Alexandria database", "space_group": "P4_2nm", "cell": {"a": 4.668, "c": 9.463}, "sites": [["Zn", "2a", 0, 0, 0], ["Ru", "2a", 0, 0, 0.3344], ["Sb", "2a", 0, 0, 0.6667], ["O", "4c", 0.1891, 0.1891, 0.4944], ["O", "4c", 0.1956, 0.1956, 0.172], ["O", "4c", 0.2057, 0.2057, 0.828]]}}, "notes_on_the_results": {"notes": ["Through its 6 O, Zn shares edges with 1 Ru and 1 Sb, and corners with 4 Ru and 4 Sb. Through its 6 O, Ru shares edges with 1 Zn and 1 Sb, and corners with 4 Zn and 4 Sb. Through its 6 O, Sb shares edges with 1 Zn and 1 Ru, and corners with 4 Zn and 4 Ru.", "The formation energy is relative to hcp Zn, hcp Ru, rhombohedral Sb and O₂ molecules.", "Without a U, the gap in r²SCAN of a compound with moments on an open d shell can be several times too narrow."]}, "run_times": {"relaxation_and_ground_state": ["The learned potential PET-MAD, first guess at the structure, which DFT may not use (18 atoms): 12 s on 4 vCPUs (Intel Xeon).", "r²SCAN single point, 5 runs (18 atoms): from 15 s (128 k-points, light settings) to 34 s (128 k-points, spin-polarised, light settings) on 4 vCPUs (AMD EPYC), summing to 2.0 min.", "r²SCAN single point, 9 runs (spin-polarised): from 13 s (36 atoms, 75 k-points, light settings) to 69 s (36 atoms, 256 k-points) on 16 vCPUs (AMD EPYC), summing to 4.8 min.", "r²SCAN relaxation, 4 runs: from 21 s (18 atoms, 192 k-points, 7 steps) to 61 s (36 atoms, 64 k-points, spin-polarised, 5 steps) on 16 vCPUs, summing to 2.3 min.", "r²SCAN single point with band energies, 3 runs (36 atoms, spin-polarised): from 25 s (32 k-points, bands at 9 k-points) to 1.7 min (256 k-points, bands at 34 k-points) on 16 vCPUs (AMD EPYC), summing to 3.4 min.", "r²SCAN+SOC single point with band energies (36 atoms, 32 k-points, bands at 9 k-points): 3.6 min on 16 vCPUs (AMD EPYC).", "Together these used 3.9 vCPU-hours."]}}